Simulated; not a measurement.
{"formula": "MgUF6", "space_group": "Fm-3m", "property": "Bader charges", "method": {"name": "r²SCAN+U (U = 1 eV on uranium), with Bader's analysis of the density", "program": "our DFT code", "known_error": "In our tests on over 100 crystals, our DFT code's and VASP's mean charges of an element differed by 0.01 e in the median, and by about 0.3 e at most, in perchlorates, where our DFT code's match a calculation with all the electrons."}, "notes": ["A Bader charge is not an oxidation state: in a salt it's usually smaller, and in an alloy it also counts how the atoms share the space.", "Our own script averages the atoms' charges, and gives any maximum of the density on a bond between two like atoms of a non-metal or metalloid to those atoms.", "The values leave out spin–orbit coupling.", "The remaining notes are on the crystal's structure and ground state.", "The ground state's moments on uranium are the spins alone, without the orbital moments that spin–orbit coupling brings. The real moments on uranium, and their order, may be quite different, or they may vanish.", "An order of f orbitals can distort a crystal far more here than it really does.", "In our tests on UO₂, CeO₂ and CeF₃, the gap in r²SCAN+U was about 1 to 3 eV too narrow (against the measured gaps in Chen and Kaltsoyannis, J. Phys. Chem. C 126, 11426, 2022; Lukens et al., Chemical Science, 2023; and Itoh et al., Journal of Luminescence, 2009).", "With spin–orbit coupling a gap in r²SCAN+U is usually too narrow, so it needn't be nearer the real one than the gap without.", "r²SCAN+U can choose the wrong magnetic order, or give one to a crystal that really has none."], "caution": "The crystal's structure or ground state is in some doubt; see the notes after the results.", "values": {"mean_charges_e": {"Mg": 1.81, "U": 2.91, "F": -0.79}, "mean_basin_volumes_Å3": {"Mg": 4.5, "U": 17.7, "F": 17.3}}, "structure": {"cell": {"a": 8.339}, "sites": [["Mg", "4a", 0, 0, 0], ["U", "4b", 0.5, 0.5, 0.5], ["F", "24e", 0.2377, 0, 0]], "relaxed_in": "r²SCAN+U (U = 1 eV on uranium)", "starting_structure": "a calculated one from the Alexandria database"}, "ground_state": {"method": "r²SCAN+U", "program": "our DFT code", "energy_above_hull_meV_per_atom": 53, "magnetic_order": "ferromagnetic", "kind_of_order_is_decided_in_this_method": false}, "repeats": [{"of": "Bader's analysis", "report": ["The program critic2 divided VASP's r²SCAN+U density of our DFT code's structure among the atoms by Bader's method.", "VASP can't search for the lowest filling of the f orbitals, so it was started from the one that our DFT code found, and kept that.", "Bader charges, in e, as each element's mean: Mg +1.73, U +2.91 and F −0.77."]}], "notes_on_the_results": {"notes": ["The basins leave out 13% of the cell, where the density is under 0.001 electrons per bohr³.", "The remaining notes are on the crystal's structure and ground state.", "The magnetic order is undecided, since the lowest states are too close to rank with confidence.", "The gap depends on the order: in r²SCAN+U and on the same k-points, another state, with opposed spins and no net moment, has a gap that is 0.05 eV wider.", "An order of the f orbitals strains the crystal by up to 1.6% and shifts atoms by up to 0.02 Å, which is averaged out in the structure that is given."]}, "run_times": {"this_property": ["Our DFT code, r²SCAN+U single point with Bader charges (8 atoms, 400 k-points, spin-polarised): 43 s on 4 vCPUs (Intel Xeon)."]}}